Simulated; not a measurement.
{"series": "Monolayers of SnS's type, with Ge and X above, Sn and S below", "what_changes": "the element X", "about": "These values are gathered from the members' own records, and the series may have further members that aren't given here. A pair of members is compared in the methods that have both. The methods disagree on it if two put it in opposite orders, each by more than any stated margin, and it's otherwise too close to tell if one is within that margin. Signs are counted likewise. A percentage is null where the mean size is within the margin. Agreement between methods doesn't show that they're right.", "quantities": [{"quantity": "the size of the polarisation along x, in pC/m", "methods_and_checks": ["Plane-wave PAW DFT in VASP, for free-standing layers with static nuclei, each in its method's own structure. Any values in HSE06 or the RPA are instead single points on the r²SCAN+rVV10 structures. Each layer's type of structure is assumed, and it may never have been made in that form. The layer has two puckered planes, in a rectangular cell of 4 atoms. Its polar shift is the metals' along x (armchair), against the chalcogens that they face across the layer. The barrier is the top of the path over the polar form, with that form's lattice held. A free lattice could instead turn its polar axis by way of the form with the shift along the diagonal, which lies far lower. Polarisations, energies and gaps weren't checked against measurements. r²SCAN+rVV10's polar displacements are 21% off those measured in bulk crystals."], "members": [{"member": "SnGeSSe (Ge and Se above, Sn and S below)", "note": "In PBEsol and LDA its energies are single points with 20×20 k-points, which is finer than in most cases.", "r²SCAN+rVV10": 422.0, "r²SCAN": 452.0, "PBEsol": 235.0, "LDA": 230.0, "HSE06": 419.0}, {"member": "SnGeS₂ (Ge and S above, Sn and S below)", "r²SCAN+rVV10": 457.0, "r²SCAN": 482.0, "PBEsol": 303.0, "LDA": 296.0, "HSE06": 454.0}], "agreement": {"margin": 2.0, "all methods": {"on_each_member's_sign": {"agree": 2, "disagree": 0}, "on_each_pair's_order": {"agree": 1, "disagree": 0}}, "r²SCAN against r²SCAN+rVV10": {"on_each_member's_sign": {"agree": 2, "disagree": 0}, "on_each_pair's_order": {"agree": 1, "disagree": 0}, "mean_difference": 27.5, "mean_absolute_difference_as_percent_of_the_mean_size": 6.3, "mean_absolute_difference_in_changes_between_members_as_percent_of_their_mean_size": 14.3}, "PBEsol against r²SCAN+rVV10": {"on_each_member's_sign": {"agree": 2, "disagree": 0}, "on_each_pair's_order": {"agree": 1, "disagree": 0}, "mean_difference": -170.0, "mean_absolute_difference_as_percent_of_the_mean_size": 38.8, "mean_absolute_difference_in_changes_between_members_as_percent_of_their_mean_size": 94.3}, "LDA against r²SCAN+rVV10": {"on_each_member's_sign": {"agree": 2, "disagree": 0}, "on_each_pair's_order": {"agree": 1, "disagree": 0}, "mean_difference": -176.0, "mean_absolute_difference_as_percent_of_the_mean_size": 40.2, "mean_absolute_difference_in_changes_between_members_as_percent_of_their_mean_size": 88.6}, "HSE06 against r²SCAN+rVV10": {"on_each_member's_sign": {"agree": 2, "disagree": 0}, "on_each_pair's_order": {"agree": 1, "disagree": 0}, "mean_difference": -3.0, "mean_absolute_difference_as_percent_of_the_mean_size": 0.7, "mean_absolute_difference_in_changes_between_members_as_percent_of_their_mean_size": 0.0}}}, {"quantity": "the barrier to uniform reversal with the lattice held, in meV per cell", "methods_and_checks": ["Plane-wave PAW DFT in VASP, for free-standing layers with static nuclei, each in its method's own structure. Any values in HSE06 or the RPA are instead single points on the r²SCAN+rVV10 structures. Each layer's type of structure is assumed, and it may never have been made in that form. The layer has two puckered planes, in a rectangular cell of 4 atoms. Its polar shift is the metals' along x (armchair), against the chalcogens that they face across the layer. The barrier is the top of the path over the polar form, with that form's lattice held. A free lattice could instead turn its polar axis by way of the form with the shift along the diagonal, which lies far lower. Polarisations, energies and gaps weren't checked against measurements. r²SCAN+rVV10's polar displacements are 21% off those measured in bulk crystals."], "members": [{"member": "SnGeSSe (Ge and Se above, Sn and S below)", "note": "In PBEsol and LDA its energies are single points with 20×20 k-points, which is finer than in most cases.", "r²SCAN+rVV10": 253.68, "r²SCAN": 356.66, "PBEsol": 15.88, "LDA": 12.75, "HSE06": 237.52}, {"member": "SnGeS₂ (Ge and S above, Sn and S below)", "r²SCAN+rVV10": 424.43, "r²SCAN": 545.73, "PBEsol": 76.16, "LDA": 63.83, "HSE06": 411.12}], "agreement": {"margin": 0.5, "all methods": {"on_each_member's_sign": {"agree": 2, "disagree": 0}, "on_each_pair's_order": {"agree": 1, "disagree": 0}}, "r²SCAN against r²SCAN+rVV10": {"on_each_member's_sign": {"agree": 2, "disagree": 0}, "on_each_pair's_order": {"agree": 1, "disagree": 0}, "mean_difference": 112.0, "mean_absolute_difference_as_percent_of_the_mean_size": 33.1, "mean_absolute_difference_in_changes_between_members_as_percent_of_their_mean_size": 10.7}, "PBEsol against r²SCAN+rVV10": {"on_each_member's_sign": {"agree": 2, "disagree": 0}, "on_each_pair's_order": {"agree": 1, "disagree": 0}, "mean_difference": -293.0, "mean_absolute_difference_as_percent_of_the_mean_size": 86.4, "mean_absolute_difference_in_changes_between_members_as_percent_of_their_mean_size": 64.7}, "LDA against r²SCAN+rVV10": {"on_each_member's_sign": {"agree": 2, "disagree": 0}, "on_each_pair's_order": {"agree": 1, "disagree": 0}, "mean_difference": -301.0, "mean_absolute_difference_as_percent_of_the_mean_size": 88.7, "mean_absolute_difference_in_changes_between_members_as_percent_of_their_mean_size": 70.1}, "HSE06 against r²SCAN+rVV10": {"on_each_member's_sign": {"agree": 2, "disagree": 0}, "on_each_pair's_order": {"agree": 1, "disagree": 0}, "mean_difference": -14.7, "mean_absolute_difference_as_percent_of_the_mean_size": 4.3, "mean_absolute_difference_in_changes_between_members_as_percent_of_their_mean_size": 1.7}}}, {"quantity": "the energy with no polar shift over the polar form's, on that form's lattice, in meV per cell", "methods_and_checks": ["Plane-wave PAW DFT in VASP, for free-standing layers with static nuclei, each in its method's own structure. Any values in HSE06 or the RPA are instead single points on the r²SCAN+rVV10 structures. Each layer's type of structure is assumed, and it may never have been made in that form. The layer has two puckered planes, in a rectangular cell of 4 atoms. Its polar shift is the metals' along x (armchair), against the chalcogens that they face across the layer. The barrier is the top of the path over the polar form, with that form's lattice held. A free lattice could instead turn its polar axis by way of the form with the shift along the diagonal, which lies far lower. Polarisations, energies and gaps weren't checked against measurements. r²SCAN+rVV10's polar displacements are 21% off those measured in bulk crystals."], "members": [{"member": "SnGeSSe (Ge and Se above, Sn and S below)", "note": "In PBEsol and LDA its energies are single points with 20×20 k-points, which is finer than in most cases.", "r²SCAN+rVV10": 312.35, "r²SCAN": 465.92, "PBEsol": 21.25, "LDA": 17.34, "HSE06": 291.77}, {"member": "SnGeS₂ (Ge and S above, Sn and S below)", "r²SCAN+rVV10": 497.21, "r²SCAN": 663.65, "PBEsol": 99.07, "LDA": 84.27, "HSE06": 475.3}], "agreement": {"margin": 0.5, "all methods": {"on_each_member's_sign": {"agree": 2, "disagree": 0}, "on_each_pair's_order": {"agree": 1, "disagree": 0}}, "r²SCAN against r²SCAN+rVV10": {"on_each_member's_sign": {"agree": 2, "disagree": 0}, "on_each_pair's_order": {"agree": 1, "disagree": 0}, "mean_difference": 160.0, "mean_absolute_difference_as_percent_of_the_mean_size": 39.5, "mean_absolute_difference_in_changes_between_members_as_percent_of_their_mean_size": 7.0}, "PBEsol against r²SCAN+rVV10": {"on_each_member's_sign": {"agree": 2, "disagree": 0}, "on_each_pair's_order": {"agree": 1, "disagree": 0}, "mean_difference": -345.0, "mean_absolute_difference_as_percent_of_the_mean_size": 85.1, "mean_absolute_difference_in_changes_between_members_as_percent_of_their_mean_size": 57.9}, "LDA against r²SCAN+rVV10": {"on_each_member's_sign": {"agree": 2, "disagree": 0}, "on_each_pair's_order": {"agree": 1, "disagree": 0}, "mean_difference": -354.0, "mean_absolute_difference_as_percent_of_the_mean_size": 87.4, "mean_absolute_difference_in_changes_between_members_as_percent_of_their_mean_size": 63.8}, "HSE06 against r²SCAN+rVV10": {"on_each_member's_sign": {"agree": 2, "disagree": 0}, "on_each_pair's_order": {"agree": 1, "disagree": 0}, "mean_difference": -21.2, "mean_absolute_difference_as_percent_of_the_mean_size": 5.2, "mean_absolute_difference_in_changes_between_members_as_percent_of_their_mean_size": 0.7}}}, {"quantity": "the polar shift along x, in Å", "methods_and_checks": ["Plane-wave PAW DFT in VASP, for free-standing layers with static nuclei, each in its method's own structure. Any values in HSE06 or the RPA are instead single points on the r²SCAN+rVV10 structures. Each layer's type of structure is assumed, and it may never have been made in that form. The layer has two puckered planes, in a rectangular cell of 4 atoms. Its polar shift is the metals' along x (armchair), against the chalcogens that they face across the layer. The barrier is the top of the path over the polar form, with that form's lattice held. A free lattice could instead turn its polar axis by way of the form with the shift along the diagonal, which lies far lower. Polarisations, energies and gaps weren't checked against measurements. r²SCAN+rVV10's polar displacements are 21% off those measured in bulk crystals."], "members": [{"member": "SnGeSSe (Ge and Se above, Sn and S below)", "note": "In PBEsol and LDA its energies are single points with 20×20 k-points, which is finer than in most cases.", "r²SCAN+rVV10": 0.508, "r²SCAN": 0.585, "PBEsol": 0.227, "LDA": 0.211}, {"member": "SnGeS₂ (Ge and S above, Sn and S below)", "r²SCAN+rVV10": 0.582, "r²SCAN": 0.655, "PBEsol": 0.328, "LDA": 0.307}], "agreement": {"margin": 0.01, "all methods": {"on_each_member's_sign": {"agree": 2, "disagree": 0}, "on_each_pair's_order": {"agree": 1, "disagree": 0}}, "r²SCAN against r²SCAN+rVV10": {"on_each_member's_sign": {"agree": 2, "disagree": 0}, "on_each_pair's_order": {"agree": 1, "disagree": 0}, "mean_difference": 0.075, "mean_absolute_difference_as_percent_of_the_mean_size": 13.8, "mean_absolute_difference_in_changes_between_members_as_percent_of_their_mean_size": 5.4}, "PBEsol against r²SCAN+rVV10": {"on_each_member's_sign": {"agree": 2, "disagree": 0}, "on_each_pair's_order": {"agree": 1, "disagree": 0}, "mean_difference": -0.267, "mean_absolute_difference_as_percent_of_the_mean_size": 49.1, "mean_absolute_difference_in_changes_between_members_as_percent_of_their_mean_size": 36.5}, "LDA against r²SCAN+rVV10": {"on_each_member's_sign": {"agree": 2, "disagree": 0}, "on_each_pair's_order": {"agree": 1, "disagree": 0}, "mean_difference": -0.286, "mean_absolute_difference_as_percent_of_the_mean_size": 52.5, "mean_absolute_difference_in_changes_between_members_as_percent_of_their_mean_size": 29.7}}}, {"quantity": "the gap, in eV", "methods_and_checks": ["Plane-wave PAW DFT in VASP, for free-standing layers with static nuclei, each in its method's own structure. Any values in HSE06 or the RPA are instead single points on the r²SCAN+rVV10 structures. Each layer's type of structure is assumed, and it may never have been made in that form. The layer has two puckered planes, in a rectangular cell of 4 atoms. Its polar shift is the metals' along x (armchair), against the chalcogens that they face across the layer. The barrier is the top of the path over the polar form, with that form's lattice held. A free lattice could instead turn its polar axis by way of the form with the shift along the diagonal, which lies far lower. Polarisations, energies and gaps weren't checked against measurements. r²SCAN+rVV10's polar displacements are 21% off those measured in bulk crystals."], "members": [{"member": "SnGeSSe (Ge and Se above, Sn and S below)", "note": "In PBEsol and LDA its energies are single points with 20×20 k-points, which is finer than in most cases.", "r²SCAN+rVV10": 1.561, "r²SCAN": 1.706, "PBEsol": 0.989, "PBEsol with spin–orbit coupling": 0.914, "LDA": 0.939, "HSE06": 1.852}, {"member": "SnGeS₂ (Ge and S above, Sn and S below)", "r²SCAN+rVV10": 1.685, "r²SCAN": 1.727, "PBEsol": 1.257, "PBEsol with spin–orbit coupling": 1.211, "LDA": 1.239, "HSE06": 2.036}], "agreement": {"margin": 0.02, "all methods": {"on_each_member's_sign": {"agree": 2, "disagree": 0}, "on_each_pair's_order": {"agree": 1, "disagree": 0}}, "r²SCAN against r²SCAN+rVV10": {"on_each_member's_sign": {"agree": 2, "disagree": 0}, "on_each_pair's_order": {"agree": 1, "disagree": 0}, "mean_difference": 0.0935, "mean_absolute_difference_as_percent_of_the_mean_size": 5.8, "mean_absolute_difference_in_changes_between_members_as_percent_of_their_mean_size": 83.1}, "PBEsol against r²SCAN+rVV10": {"on_each_member's_sign": {"agree": 2, "disagree": 0}, "on_each_pair's_order": {"agree": 1, "disagree": 0}, "mean_difference": -0.5, "mean_absolute_difference_as_percent_of_the_mean_size": 30.8, "mean_absolute_difference_in_changes_between_members_as_percent_of_their_mean_size": 116.1}, "PBEsol with spin–orbit coupling against r²SCAN+rVV10": {"on_each_member's_sign": {"agree": 2, "disagree": 0}, "on_each_pair's_order": {"agree": 1, "disagree": 0}, "mean_difference": -0.56, "mean_absolute_difference_as_percent_of_the_mean_size": 34.5, "mean_absolute_difference_in_changes_between_members_as_percent_of_their_mean_size": 139.5}, "LDA against r²SCAN+rVV10": {"on_each_member's_sign": {"agree": 2, "disagree": 0}, "on_each_pair's_order": {"agree": 1, "disagree": 0}, "mean_difference": -0.534, "mean_absolute_difference_as_percent_of_the_mean_size": 32.9, "mean_absolute_difference_in_changes_between_members_as_percent_of_their_mean_size": 141.9}, "HSE06 against r²SCAN+rVV10": {"on_each_member's_sign": {"agree": 2, "disagree": 0}, "on_each_pair's_order": {"agree": 1, "disagree": 0}, "mean_difference": 0.321, "mean_absolute_difference_as_percent_of_the_mean_size": 19.8, "mean_absolute_difference_in_changes_between_members_as_percent_of_their_mean_size": 48.4}}}]}